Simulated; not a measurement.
{"formula": "BaRu2O6", "space_group": "Pbam", "property": "magnetic ground state among collinear orders", "method": {"name": "r²SCAN", "program": "dft", "known_error": "On insulators without a U in our tests, it told rightly whether a magnet has a net moment or is an antiferromagnet in 124 of 135, missed measured ordered moments by 0.4 μB on average, and gave an order to 9 of 22 that really have none. Its competing phases and elements may have used one too. Put on one zero, their energies agreed within 0.13 meV per atom in nine of ten, but about one magnetic run in fifty ended in another state."}, "notes": ["The moments are spins alone, and a site's is that within a sphere whose radius is about 0.4 of its atom's shortest bond. That holds only a third to three quarters of a 4d or 5d ion's spin.", "A label such as O2 counts that element's sites, in the structure's order."], "caution": "Some of these results are doubtful; see the notes after them.", "structure": {"cell": {"a": 6.037, "b": 10.097, "c": 3.815}, "sites": [["Ba", "2a", 0, 0, 0], ["Ru", "4h", 0.0758, 0.3549, 0.5], ["O", "4g", 0.0846, 0.3519, 0], ["O", "4h", 0.1177, 0.7973, 0.5], ["O", "4h", 0.1935, 0.5357, 0.5]], "relaxed_in": "r²SCAN", "starting_structure": "a calculated one from the Open Quantum Materials Database"}, "values": {"magnetic_order": "antiferromagnetic", "kind_of_order_is_decided_in_this_method": true, "net_moment_μB_per_formula_unit": 0.0, "site_moments_μB": {"Ru": [1.22, -1.22], "O2": [0.06, -0.06]}, "list_of_orders": [{"order": "the ground state's order (spins opposed in all of the Ru–Ru pairs at 3.05 Å, all at 3.70 Å and all at 3.80 Å)", "energy_meV_per_magnetic_atom": -214}, {"order": "spins opposed in all of the Ru–Ru pairs at 3.05 Å, half at 3.70 Å and all at 3.80 Å", "energy_meV_per_magnetic_atom": -199}, {"order": "spins opposed in all of the Ru–Ru pairs at 3.05 Å, none at 3.70 Å and all at 3.80 Å", "energy_meV_per_magnetic_atom": -179}, {"order": "spins opposed in none of the Ru–Ru pairs at 3.05 Å, all at 3.70 Å and all at 3.80 Å", "energy_meV_per_magnetic_atom": -165}, {"order": "parallel spins (0.9 μB on Ru)", "energy_meV_per_magnetic_atom": 0}]}, "ground_state": {"method": "r²SCAN", "program": "dft", "energy_above_hull_meV_per_atom": 62}, "notes_on_the_results": {"notes": ["By their coarse meshes of k-points, the list's energies can be several meV off.", "The crystal lies 62 meV per atom above another structure of this formula, one built by analogy with a form of SrRu₂O₆, in space group P-31m.", "Spins are opposed in all of the Ru–Ru pairs at 3.07 Å and in all at 3.69 Å. The pairs that O bridges at over 140° are Ru–O–Ru at 3.69 Å (145°) and 3.81 Å (176°), all opposed.", "This is the lowest state found from 14 collinear starts. The list's distances and energies, per Ru, are from rougher runs with fewer k-points, on the structure relaxed from parallel spins. With the two compared states relaxed and with the full k-points, this state lies 233 meV per Ru below parallel spins. The list leaves out further states, from −153 up. In the list, the states at −179 and 0 are metals.", "Without a U, the gap in r²SCAN of a compound with moments on an open d shell can be several times too narrow.", "The ground state leaves out spin–orbit coupling, which is strong on Ru, and can change or remove the moments, and with them the order and any gap."]}}